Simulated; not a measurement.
{"formula": "Hf2ZrGeO8", "space_group": "I-42m", "property": "Seebeck coefficient against doping and temperature", "of": {"carriers": "holes"}, "method": {"name": "Boltzmann equation at a constant relaxation time, on HSE06's bands with spin–orbit coupling, as our own script fitted them to its levels and r²SCAN's", "program": "The DFT code and BoltzTraP2 26.3.1", "known_error": "In our only tests with gaps over 1 eV in r²SCAN, on three oxides and TiCoSb, whose gaps reach 2.2 eV, it fell short of all 14 measured coefficients, typically by a third."}, "notes": ["BoltzTraP2 interpolated the bands from 109 k-points that symmetry leaves distinct, and misses further points near the edges by about 1 meV.", "Each mass is that of one parabolic band with as many holes and the same conductivity or Seebeck coefficient.", "The values without an axis are for grains of all orientations side by side.", "While one sign of carrier conducts, the coefficient depends on how the relaxation time changes with energy, and not on its length. The second set of values has scattering in proportion to the density of states, which in doped crystals missed measurements by more, nearly always falling short, and sometimes had the wrong sign.", "Doping only moves the Fermi level in the static crystal's bands, which is crude at 10²¹ per cm³. Phonon drag and polarons are left out, and whether the crystal can be so doped or so heated isn't calculated.", "The remaining notes are on the crystal's structure and ground state.", "The gap in r²SCAN is typically 20 to 30% too narrow, by our tests."], "caution": "Some of these results are doubtful; see the notes after them.", "structure": {"cell": {"a": 4.993, "c": 10.47}, "sites": [["Hf", "4d", 0, 0.5, 0.25], ["Zr", "2a", 0, 0, 0], ["Ge", "2b", 0, 0, 0.5], ["O", "8i", 0.1974, 0.1974, 0.1604], ["O", "8i", 0.2137, 0.2137, 0.4108]], "relaxed_in": "r²SCAN", "starting_structure": "a calculated one, made by putting other elements into a structure from the Materials Project or the Crystallography Open Database and relaxing it with the learned potential PET-OMat"}, "values": {"net_doping_per_cm3": [1e+18, 1e+19, 1e+20, 1e+21], "seebeck_coefficient_microvolt_per_K": {"300 K": [681, 484, 293, 149], "600 K": [808, 610, 413, 227], "900 K": [854, 655, 457, 262]}, "seebeck_coefficient_with_scattering_by_density_of_states_microvolt_per_K": {"300 K": [590, 392, 201, 51], "600 K": [712, 514, 318, 143], "900 K": [787, 588, 392, 206]}, "seebeck_coefficient_by_axis_microvolt_per_K": {"a": {"300 K": [674, 476, 285, 139], "600 K": [798, 599, 403, 217], "900 K": [847, 649, 451, 256]}, "c": {"300 K": [698, 500, 310, 170], "600 K": [827, 629, 432, 243], "900 K": [864, 666, 467, 270]}}, "conductivity_over_relaxation_time_1e18_per_ohm_m_s": {"300 K": [0.011, 0.11, 1.1, 9.5], "600 K": [0.0086, 0.086, 0.85, 8.0], "900 K": [0.0071, 0.071, 0.71, 6.8]}, "conductivity_over_relaxation_time_by_axis_1e18_per_ohm_m_s": {"a": {"300 K": [0.012, 0.12, 1.1, 9.4], "600 K": [0.0083, 0.083, 0.82, 7.5], "900 K": [0.0065, 0.065, 0.65, 6.2]}, "c": {"300 K": [0.01, 0.1, 1.0, 9.7], "600 K": [0.0093, 0.093, 0.93, 9.1], "900 K": [0.0082, 0.082, 0.82, 8.0]}}, "fermi_level_below_the_valence_band_top_eV": {"300 K": [-0.13, -0.07, -0.01, 0.07], "600 K": [-0.35, -0.23, -0.11, 0.02], "900 K": [-0.58, -0.4, -0.22, -0.04]}, "conductivity_mass_in_electron_masses": {"300 K": [2.5, 2.5, 2.6, 3.0], "600 K": [3.3, 3.3, 3.3, 3.5], "900 K": [4.0, 4.0, 4.0, 4.1]}, "seebeck_mass_in_electron_masses": {"300 K": [4.3, 4.3, 4.5, 6.1], "600 K": [5.7, 5.7, 5.8, 6.0], "900 K": [5.4, 5.4, 5.4, 5.4]}, "highest_power_factor_over_relaxation_time_1e10_W_per_m_K2_s": {"300 K": 21, "600 K": 41, "900 K": 47}, "doping_at_that_power_factor_per_cm3": {"300 K": 1e+21, "600 K": 1e+21, "900 K": 1e+21}, "seebeck_coefficient_at_that_power_factor_microvolt_per_K": {"300 K": 149, "600 K": 227, "900 K": 262}, "gap_of_these_bands_eV": 5.99}, "ground_state": {"method": "r²SCAN", "program": "dft", "energy_above_hull_meV_per_atom": 11, "magnetic_order": "none"}, "notes_on_the_results": {"notes": ["The bands are r²SCAN's, corrected by a fit to HSE06's own levels at 38 k-points. Near the edges the fit misses a point that is left out of it by about 2 meV, on average.", "The bands have a gap of 5.99 eV, against a gap of 4.81 eV in r²SCAN with spin–orbit coupling.", "Within 0.3 eV of their top, the valence bands have maxima at the zone-boundary point k = (0, 0, 1) (one valley, shared by 2 bands), at a point near k = (0.31, 0, 0) (4 valleys, in one spin–orbit branch, 0.10 eV lower) and at Γ (one valley, 0.25 eV lower). Here k is in the reciprocal axes of the conventional cell. Valleys with a barrier of under 15 meV between them count as one. Where the coupling parts the spins, a valley that is named for a point may lie beside it.", "The highest power factor is sought among the dopings of 10¹⁷ to 10²¹ per cm³ that give the coefficient the carriers' own sign, and leave the Fermi level within 0.5 eV of the gap. At 300, 600 and 900 K it is still rising at one of those limits."]}, "run_times": {"this_property": ["r²SCAN+SOC single point with band energies, 3 runs (12 atoms, 75 k-points): from 8 s (bands at 21 k-points) to 18 s (bands at 86 k-points) on 16 vCPUs (AMD EPYC), summing to 39 s.", "r²SCAN+SOC single point with band energies (12 atoms, 75 k-points, bands at 8 k-points): 15 s on 4 vCPUs (AMD EPYC).", "Gaussian-process model of a hybrid's correction to the bands, 3 runs: 1 to 2 s each on 4 vCPUs (Intel Xeon), summing to 4 s.", "HSE06+SOC single point with band energies, 2 runs (12 atoms, 32 k-points, light settings): 59 s (bands at 12 k-points) and 79 s (bands at 18 k-points) on 16 vCPUs (AMD EPYC).", "BoltzTraP2, band interpolation and Boltzmann transport (12 atoms, 20 bands, 109 irreducible k-points): 12 s on 4 vCPUs (Intel Xeon).", "BoltzTraP2, band interpolation and search for valleys (12 atoms, 20 bands, 109 irreducible k-points): 3 s on 4 vCPUs (Intel Xeon).", "Together these used 49 vCPU-minutes."]}}